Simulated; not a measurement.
{"formula": "Y3Mg2CrS8", "space_group": "R-3m", "property": "magnetic ordering temperature, exchange couplings and magnons", "method": {"name": "r²SCAN fit to collinear orders' energies, with a classical Monte Carlo", "program": "The DFT code and UppASD 6.0.2", "known_error": "On insulators in our tests, it came within a quarter of the measured ordering temperature for 8 of 17, and was mostly too high."}, "notes": ["These values belong to the calculated collinear order, which may well not be the real one, and another order would have others.", "The couplings are from the energies of collinear orders, with the relaxed crystal held. 6 runs were made, in cells of up to 28 atoms. The k-meshes have 18 to 25 points.", "The model leaves out anisotropy, which can hold a collinear order against a small gain.", "The Curie–Weiss temperature is much rougher than an ordering temperature, and can have the wrong sign where couplings compete.", "A coupling's neighbours are the number of such pairs that an atom of its first site has, on average.", "With the same couplings, quantum spins S would have mean-field and Curie–Weiss temperatures (S + 1)/S times as large as these classical ones.", "For Cr, Mn, Fe and Ni, r²SCAN's couplings are about 1.2 to 2.2 times too strong (judging by Alaei et al., arXiv:2504.15764). Classical spins order too low, which partly hides that in the temperature.", "The remaining notes are on the crystal's structure and ground state.", "r²SCAN can choose the wrong magnetic order, or give one to a crystal that really has none."], "caution": "Some of these results are doubtful; see the notes after them.", "values": {"neel_temperature_K": null, "mean_field_temperature_K": null, "curie_weiss_temperature_K": -20, "model_keeps_the_order": false, "magnon_bandwidth_meV": null, "mean_spins_with_what_they_induce_μB": {"Cr": 3.0}, "chief_couplings": [{"pair": "Cr–Cr", "distance_Å": 7.68, "neighbours": 6, "spins": "67% opposed", "J_meV": -0.57}, {"pair": "Cr–Cr", "distance_Å": 7.76, "neighbours": 6, "spins": "67% opposed", "J_meV": -0.31}]}, "structure": {"cell": {"a": 7.756, "c": 18.717}, "sites": [["Y", "9d", 0.5, 0, 0.5], ["Mg", "6c", 0, 0, 0.3741], ["Cr", "3a", 0, 0, 0], ["S", "6c", 0, 0, 0.2455], ["S", "18h", 0.1533, 0.8467, 0.0771]], "relaxed_in": "r²SCAN", "starting_structure": "a calculated one from the Materials Project"}, "ground_state": {"method": "r²SCAN", "program": "dft", "energy_above_hull_meV_per_atom": 60, "magnetic_order": "antiferromagnetic"}, "notes_on_the_results": {"notes": ["They are fitted to E = −Σ J e·e over pairs of unit vectors, so a positive J favours parallel spins. There are 2 couplings, out to 7.8 Å, which take in those of longer bonds. The fit misses the energies by 0.01 meV per spin, where those energies span 3.5 meV per spin.", "All of one atom's couplings add up to: Cr +1.76 meV. In such a sum each counts as positive where it favours this order. In the model, parallel spins lie 3.5 meV per spin above this order, with the structure held.", "Cooled in UppASD, the model ends in a spiral or canted state, 0.11 meV per spin below this order. That gain is 11.2% of the cooled state's energy. In that state the Cr–Cr pairs at 7.68 Å that are parallel in this order have a mean cosine of −0.14, and the Cr–Cr pairs at 7.76 Å that are opposed in this order have a mean cosine of −0.36.", "In a classical Monte Carlo (UppASD) the cooled state orders at 2.6 K, against 7.6 K in mean field. Since that state isn't the collinear order that was calculated, neither of its temperatures is given as a value. In one direction its order has next to no stiffness, since its layers or chains are hardly coupled or since couplings cancel, and a lone layer or chain of such spins never quite orders. So the Monte Carlo's figure is only an estimate: the temperature at which the order spreads across the finite sample that was simulated, or across one of its layers. Whether and where the real crystal orders would depend on its anisotropy and on quantum fluctuations, which are left out.", "The remaining notes are on the crystal's structure and ground state.", "Without a U, the gap in r²SCAN of a compound with moments on an open d shell can be several times too narrow."]}, "run_times": {"this_property": ["r²SCAN single point, 4 runs (28 atoms, 18 k-points, spin-polarised): 12 to 19 s each on 16 vCPUs (AMD EPYC), summing to 57 s.", "r²SCAN single point, 2 runs (28 atoms, 25 k-points, spin-polarised): 22 to 24 s each on 4 vCPUs (AMD EPYC).", "UppASD, classical Heisenberg Monte Carlo temperature scan with the model's ground state (2 spins and 12 couplings per cell, supercells of some thousands of spins): 80 s on 16 vCPUs (Intel Xeon).", "Together these used 40 vCPU-minutes."]}}